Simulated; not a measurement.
{"material": "amorphous Mg₀.₈Ga₀.₂O₁.₁ on monolayer WSe₂", "family": "amorphous insulators on monolayer channels", "design": {"channel": "WSe2", "host": "Mg", "guest": "Ga", "share": 0.2, "nitrogen": 0}, "what": "one cell of amorphous Mg₀.₈Ga₀.₂O₁.₁", "formula": "Ga12Mg48O66", "method": "Quenched from the melt with the learned potential PET-MAD, which also gave the vibrations, and relaxed with its cell in r²SCAN (our DFT code). The gap with vibrations is from one snapshot, so its difference from the gap at rest is noisy. A gap is at Γ. It passes over one filled level for every 20 anions, and up to as many empty ones that are spread over fewer than ten atoms. The optical permittivity is from r²SCAN in VASP.", "check_against_measurements": {"summary": "This method failed its check, against 20 barriers for holes by photoemission on MoS₂ and WS₂ of one or more layers. A change of insulator was 1.31 eV off (root mean square), where 0.5 was allowed and predicting no change gives 1.28. The values were 1.0 eV off, and the worst, one each of TiO₂ and ZnO, 2.5 eV. Three changes of channel on silica were 0.95 eV off, against 0.57. Six conduction edges by internal photoemission were from 0.4 eV too low to 1.4 eV too high. These figures are from before hydrogen was tethered to the anions in the melt. The channel's gap, which the barrier for electrons subtracts, is unchecked, as are the density, the permittivity and the bonds.", "properties": {}}, "caveats": ["By our own rule, a cell is partly crystallised if its cations' strongest Bragg peak is over half a perfect crystal's. Glassy ones have 0.15 to 0.4 of it, and some lie between.", "The hybrid's gaps of these glasses can miss those of real films by about 2 eV either way. Silica's is 9.9 eV against a measured 8.9 (Afanas'ev and Stesmans, 2000)."], "quench_ps": 13.8, "partly_crystallised": false, "density_g_cm3": 3.472, "optical_permittivity_zz": 3.0, "gap_ev": {"r2scan": 3.198, "hse06": 4.217, "dielectric_dependent_pbe0": 5.745, "dielectric_dependent_pbe0_with_vibrations": 5.509}, "cations": {"Ga": {"anions_around": 4.167, "median_bond_angstrom": 1.87}, "Mg": {"anions_around": 4.729, "median_bond_angstrom": 2.038}}, "largest_force_left_ev_angstrom": 0.036, "structure_from_learned_potential": {"lattice_angstrom": [[11.368, 0.0, 0.0], [0.0, 11.368, 0.0], [0.0, 0.0, 11.368]], "sites_fractional": [["Mg", 0.4547, 0.1877, 0.0617], ["O", 0.8578, 0.3678, 0.0599], ["Mg", 0.4107, 0.1509, 0.4892], ["O", 0.2055, 0.881, 0.304], ["Mg", 0.9507, 0.2215, 0.9861], ["Mg", 0.9655, 0.334, 0.5097], ["Mg", 0.0728, 0.5244, 0.399], ["Mg", 0.5251, 0.7859, 0.8471], ["Ga", 0.941, 0.082, 0.5342], ["O", 0.0338, 0.2061, 0.1496], ["O", 0.5786, 0.1879, 0.4516], ["O", 0.2141, 0.4304, 0.7829], ["Mg", 0.3399, 0.0724, 0.7714], ["Ga", 0.1972, 0.5624, 0.1266], ["O", 0.997, 0.5561, 0.8233], ["Ga", 0.2149, 0.1364, 0.0354], ["O", 0.2725, 0.0199, 0.1349], ["Mg", 0.9432, 0.5111, 0.9951], ["O", 0.6298, 0.8697, 0.3094], ["Ga", 0.1552, 0.9038, 0.5945], ["O", 0.9596, 0.4606, 0.2599], ["O", 0.918, 0.0092, 0.7084], ["O", 0.5505, 0.665, 0.1867], ["Mg", 0.4095, 0.9665, 0.9957], ["O", 0.7402, 0.1009, 0.2202], ["O", 0.7793, 0.0573, 0.5108], ["Ga", 0.3474, 0.368, 0.7096], ["O", 0.0849, 0.3911, 0.9988], ["O", 0.6231, 0.2122, 0.9991], ["O", 0.501, 0.7313, 0.6861], ["O", 0.2704, 0.1699, 0.3681], ["Mg", 0.955, 0.6464, 0.2241], ["Mg", 0.0427, 0.1183, 0.7682], ["O", 0.5336, 0.0165, 0.1061], ["O", 0.2109, 0.6965, 0.8008], ["O", 0.7845, 0.6251, 0.9509], ["Ga", 0.0578, 0.3615, 0.166], ["Mg", 0.6593, 0.5966, 0.0688], ["O", 0.9187, 0.7881, 0.853], ["O", 0.059, 0.6954, 0.3544], ["O", 0.5197, 0.6239, 0.917], ["O", 0.1885, 0.4377, 0.2315], ["Mg", 0.4366, 0.5952, 0.2986], ["O", 0.051, 0.9687, 0.4828], ["Mg", 0.1209, 0.6154, 0.6731], ["Mg", 0.3322, 0.5809, 0.8357], ["O", 0.9298, 0.1942, 0.4043], ["Mg", 0.2851, 0.4373, 0.4811], ["Mg", 0.4409, 0.8945, 0.6508], ["O", 0.2947, 0.2694, 0.0871], ["Mg", 0.7982, 0.9178, 0.227], ["O", 0.72, 0.5795, 0.6854], ["Mg", 0.2329, 0.8621, 0.842], ["O", 0.6804, 0.8754, 0.8454], ["Mg", 0.7491, 0.8957, 0.4696], ["Mg", 0.5634, 0.0756, 0.2778], ["Mg", 0.3757, 0.6646, 0.5876], ["Mg", 0.755, 0.2187, 0.4309], ["O", 0.7194, 0.345, 0.3139], ["O", 0.3228, 0.2877, 0.5722], ["O", 0.7974, 0.349, 0.5608], ["O", 0.6846, 0.614, 0.4567], ["O", 0.041, 0.1932, 0.608], ["Mg", 0.9224, 0.1272, 0.2471], ["Mg", 0.2454, 0.8353, 0.1324], ["O", 0.4178, 0.5142, 0.6875], ["O", 0.3018, 0.5372, 0.0032], ["Mg", 0.5769, 0.5281, 0.774], ["Mg", 0.6166, 0.0784, 0.5921], ["O", 0.8134, 0.792, 0.5983], ["O", 0.1804, 0.9953, 0.7291], ["O", 0.0508, 0.6259, 0.0786], ["Mg", 0.2684, 0.3738, 0.9526], ["Mg", 0.7093, 0.3658, 0.9707], ["O", 0.4109, 0.3071, 0.8417], ["Mg", 0.4222, 0.6474, 0.0618], ["Mg", 0.7847, 0.2894, 0.7251], ["Mg", 0.5501, 0.3377, 0.3622], ["O", 0.4269, 0.7149, 0.4188], ["O", 0.4092, 0.4348, 0.3588], ["O", 0.6465, 0.4334, 0.1126], ["O", 0.3479, 0.1093, 0.9357], ["Mg", 0.006, 0.9741, 0.0236], ["O", 0.1369, 0.8534, 0.9896], ["O", 0.4058, 0.8135, 0.0557], ["Ga", 0.7773, 0.793, 0.9454], ["Mg", 0.5562, 0.843, 0.146], ["O", 0.681, 0.1464, 0.7378], ["Mg", 0.6966, 0.0529, 0.0497], ["Mg", 0.24, 0.7324, 0.3926], ["O", 0.8537, 0.8111, 0.355], ["O", 0.7922, 0.6082, 0.1955], ["Mg", 0.6567, 0.2651, 0.1675], ["Mg", 0.3246, 0.3121, 0.2521], ["O", 0.0887, 0.1117, 0.9397], ["O", 0.7266, 0.8514, 0.0862], ["O", 0.1232, 0.3785, 0.4634], ["O", 0.0485, 0.7751, 0.6262], ["O", 0.9627, 0.9642, 0.1958], ["O", 0.4958, 0.2352, 0.2273], ["O", 0.4291, 0.9987, 0.3644], ["O", 0.2913, 0.6651, 0.2114], ["Mg", 0.1706, 0.2226, 0.4992], ["Ga", 0.2793, 0.0239, 0.2974], ["Ga", 0.797, 0.4438, 0.208], ["O", 0.2958, 0.8374, 0.5586], ["Mg", 0.0325, 0.8786, 0.3283], ["O", 0.5887, 0.8936, 0.5425], ["Mg", 0.9344, 0.7175, 0.487], ["O", 0.3998, 0.9076, 0.8252], ["O", 0.6651, 0.382, 0.8116], ["O", 0.9345, 0.2705, 0.8155], ["O", 0.8516, 0.0581, 0.9686], ["O", 0.2247, 0.5956, 0.5203], ["Ga", 0.4973, 0.8587, 0.4108], ["Ga", 0.9223, 0.8502, 0.7012], ["O", 0.4434, 0.069, 0.6369], ["Mg", 0.0732, 0.7046, 0.9177], ["Ga", 0.7773, 0.5125, 0.5446], ["Mg", 0.6511, 0.7205, 0.6037], ["Mg", 0.568, 0.2386, 0.8307], ["Mg", 0.8447, 0.6191, 0.7894], ["Mg", 0.7766, 0.0279, 0.8132], ["Mg", 0.0536, 0.3938, 0.8223], ["Mg", 0.6946, 0.6945, 0.3059], ["O", 0.9397, 0.5455, 0.5264]]}, "structure_after_r2scan": {"lattice_angstrom": [[11.241, 0.034, -0.144], [0.034, 11.428, -0.214], [-0.144, -0.214, 11.396]], "sites_fractional": [["Mg", 0.4527, 0.1817, 0.0637], ["O", 0.8592, 0.3697, 0.0602], ["Mg", 0.4117, 0.1487, 0.4902], ["O", 0.2068, 0.877, 0.3036], ["Mg", 0.945, 0.2183, 0.9852], ["Mg", 0.9685, 0.3364, 0.5123], ["Mg", 0.0787, 0.5238, 0.3963], ["Mg", 0.5245, 0.7847, 0.8488], ["Ga", 0.9445, 0.086, 0.5338], ["O", 0.0356, 0.2079, 0.1489], ["O", 0.5804, 0.1875, 0.4513], ["O", 0.2147, 0.4144, 0.7891], ["Mg", 0.3456, 0.0849, 0.7774], ["Ga", 0.1979, 0.5568, 0.1236], ["O", 0.9952, 0.5535, 0.8259], ["Ga", 0.2093, 0.1357, 0.042], ["O", 0.2616, 0.0166, 0.1374], ["Mg", 0.9391, 0.5151, 0.9953], ["O", 0.6302, 0.8711, 0.3118], ["Ga", 0.1579, 0.9099, 0.593], ["O", 0.9593, 0.4638, 0.2623], ["O", 0.9189, 0.0112, 0.7097], ["O", 0.5522, 0.6655, 0.188], ["Mg", 0.4027, 0.9608, 0.9992], ["O", 0.7405, 0.1032, 0.2245], ["O", 0.7826, 0.0586, 0.5064], ["Ga", 0.3477, 0.3585, 0.7083], ["O", 0.086, 0.3967, 0.0025], ["O", 0.6202, 0.2084, 0.9982], ["O", 0.5045, 0.729, 0.686], ["O", 0.269, 0.169, 0.3658], ["Mg", 0.9577, 0.6469, 0.2234], ["Mg", 0.0451, 0.1204, 0.7684], ["O", 0.5311, 0.0147, 0.1092], ["O", 0.2041, 0.6939, 0.7927], ["O", 0.7895, 0.6292, 0.9519], ["Ga", 0.0547, 0.3641, 0.1648], ["Mg", 0.6598, 0.5975, 0.0642], ["O", 0.9163, 0.7876, 0.8482], ["O", 0.0604, 0.6952, 0.3572], ["O", 0.5323, 0.629, 0.924], ["O", 0.1885, 0.4407, 0.2335], ["Mg", 0.4397, 0.5941, 0.2975], ["O", 0.0579, 0.9765, 0.4802], ["Mg", 0.1085, 0.6218, 0.6542], ["Mg", 0.3102, 0.5684, 0.8311], ["O", 0.9344, 0.1949, 0.4048], ["Mg", 0.2895, 0.4377, 0.4832], ["Mg", 0.4444, 0.8969, 0.6545], ["O", 0.2936, 0.27, 0.0896], ["Mg", 0.7987, 0.9214, 0.2299], ["O", 0.719, 0.5796, 0.6844], ["Mg", 0.23, 0.8637, 0.8363], ["O", 0.679, 0.8793, 0.8477], ["Mg", 0.7496, 0.8959, 0.4698], ["Mg", 0.5622, 0.0775, 0.2801], ["Mg", 0.3724, 0.669, 0.5897], ["Mg", 0.758, 0.2158, 0.4236], ["O", 0.7209, 0.348, 0.3143], ["O", 0.3267, 0.2884, 0.5642], ["O", 0.8005, 0.3538, 0.5614], ["O", 0.6974, 0.6159, 0.4521], ["O", 0.0444, 0.1985, 0.612], ["Mg", 0.9272, 0.1285, 0.2453], ["Mg", 0.24, 0.8317, 0.1306], ["O", 0.4125, 0.5081, 0.696], ["O", 0.3041, 0.5316, 1.0], ["Mg", 0.5765, 0.533, 0.7752], ["Mg", 0.6197, 0.0783, 0.5894], ["O", 0.8126, 0.7932, 0.5961], ["O", 0.1833, 0.0007, 0.7296], ["O", 0.0526, 0.6298, 0.0789], ["Mg", 0.2642, 0.3657, 0.955], ["Mg", 0.7066, 0.3612, 0.9713], ["O", 0.4018, 0.267, 0.8231], ["Mg", 0.4229, 0.6465, 0.0606], ["Mg", 0.7817, 0.293, 0.7231], ["Mg", 0.5518, 0.3372, 0.3673], ["O", 0.4303, 0.7151, 0.4201], ["O", 0.4122, 0.4376, 0.3618], ["O", 0.6444, 0.4342, 0.1111], ["O", 0.3404, 0.1018, 0.9458], ["Mg", 0.0067, 0.9752, 0.0242], ["O", 0.1352, 0.853, 0.9837], ["O", 0.401, 0.811, 0.0585], ["Ga", 0.7766, 0.7951, 0.9453], ["Mg", 0.5548, 0.8425, 0.1478], ["O", 0.6865, 0.1467, 0.7352], ["Mg", 0.6938, 0.0478, 0.0509], ["Mg", 0.2423, 0.7315, 0.3896], ["O", 0.8567, 0.8148, 0.3541], ["O", 0.7937, 0.6092, 0.1926], ["Mg", 0.6543, 0.2665, 0.1677], ["Mg", 0.324, 0.312, 0.2549], ["O", 0.0837, 0.1116, 0.9401], ["O", 0.7258, 0.8539, 0.0867], ["O", 0.1244, 0.3793, 0.4638], ["O", 0.0495, 0.7848, 0.6211], ["O", 0.9647, 0.9641, 0.1961], ["O", 0.4958, 0.2356, 0.2289], ["O", 0.4291, 0.9984, 0.3653], ["O", 0.2931, 0.6618, 0.2098], ["Mg", 0.1697, 0.2228, 0.4958], ["Ga", 0.2763, 0.0213, 0.2978], ["Ga", 0.7944, 0.4468, 0.2091], ["O", 0.2974, 0.8375, 0.5596], ["Mg", 0.0333, 0.8789, 0.3295], ["O", 0.5903, 0.8939, 0.545], ["Mg", 0.933, 0.7198, 0.4837], ["O", 0.4003, 0.9068, 0.8265], ["O", 0.6566, 0.3813, 0.8132], ["O", 0.9298, 0.271, 0.8187], ["O", 0.8492, 0.0585, 0.9734], ["O", 0.2257, 0.5963, 0.5164], ["Ga", 0.4967, 0.8595, 0.4113], ["Ga", 0.923, 0.8534, 0.7011], ["O", 0.4454, 0.0694, 0.6376], ["Mg", 0.0715, 0.7028, 0.9146], ["Ga", 0.7844, 0.5158, 0.5455], ["Mg", 0.6517, 0.7208, 0.601], ["Mg", 0.5694, 0.2314, 0.8273], ["Mg", 0.8455, 0.6224, 0.7904], ["Mg", 0.7783, 0.0295, 0.8149], ["Mg", 0.0499, 0.3927, 0.8237], ["Mg", 0.6973, 0.6964, 0.3036], ["O", 0.9506, 0.5533, 0.5381]]}, "run_times": ["r²SCAN and HSE06 on the channel in our DFT code, 2 runs (3 to 12 atoms): 24 to 45 s each on 16 vCPUs (AMD EPYC, Intel Xeon).", "melt, quench and vibrations of the glass with PET-MAD, 6 runs (126 atoms): 2,726 to 3,379 s each on 4 vCPUs (AMD EPYC).", "r²SCAN relaxation of the glass in our DFT code, 6 runs (126 atoms): 96 to 227 s each on 16 vCPUs (AMD EPYC).", "levels of the glass in our DFT code, once with HSE06 and twice with dielectric-dependent PBE0, 6 runs (126 atoms): 321 to 551 s each on 16 vCPUs (AMD EPYC).", "melt and quench of the film with PET-MAD, 16 runs (159 atoms): 1,903 to 3,832 s each on 4 vCPUs (AMD EPYC).", "relaxation of the sheet on the film with PET-MAD and D3, 16 runs (195 atoms): 452 to 760 s each on 4 vCPUs (AMD EPYC).", "r²SCAN+rVV10 relaxation of the stack in our DFT code, 16 runs (195 atoms): 82 to 324 s each on 16 vCPUs (AMD EPYC, Intel Xeon)."]}